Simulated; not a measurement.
{"formula": "AgPdO2", "space_group": "Pmna", "property": "Bader charges", "method": {"name": "r²SCAN, with Bader's analysis of the density", "program": "our DFT code", "known_error": "In our tests on over 100 crystals, our DFT code's and VASP's mean charges of an element differed by 0.01 e in the median, and by about 0.3 e at most, in perchlorates, where our DFT code's match a calculation with all the electrons."}, "notes": ["A Bader charge is not an oxidation state: in a salt it's usually smaller, and in an alloy it also counts how the atoms share the space.", "Our own script averages the atoms' charges, and gives any maximum of the density on a bond between two like atoms of a non-metal or metalloid to those atoms.", "The remaining notes are on the crystal's structure and ground state.", "r²SCAN can choose the wrong magnetic order, or give one to a crystal that really has none."], "caution": "The crystal's structure or ground state is in some doubt; see the notes after the results.", "structure": {"cell": {"a": 5.464, "b": 4.463, "c": 4.418}, "sites": [["Ag", "2a", 0, 0, 0], ["Pd", "2c", 0.5, 0.5, 0], ["O", "4g", 0.25, 0.2763, 0.25]], "relaxed_in": "r²SCAN", "starting_structure": "a calculated one from the Alexandria database"}, "values": {"mean_charges_e": {"Ag": 0.91, "Pd": 0.91, "O": -0.91}, "mean_basin_volumes_Å3": {"Ag": 16.3, "Pd": 16.1, "O": 10.7}}, "ground_state": {"method": "r²SCAN", "program": "our DFT code", "energy_above_hull_meV_per_atom": 52, "magnetic_order": "antiferromagnetic"}, "notes_on_the_results": {"notes": ["The remaining notes are on the crystal's structure and ground state.", "The crystal lies 52 meV per atom above another structure of this formula, one from the Materials Project in space group P2/m.", "In r²SCAN, a gap as narrow as this crystal's is often half the real one, or less."]}, "run_times": {"this_property": ["Our DFT code, r²SCAN single point with Bader charges (16 atoms, 384 k-points, spin-polarised): 21 s on 16 vCPUs (AMD EPYC)."]}}